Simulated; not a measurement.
{"formula": "GdPSe3S", "space_group": "P-1", "property": "refractive index and optical absorption", "method": {"name": "r²SCAN+rVV10 by independent particles, moved to HSE06's gap, without excitons, local fields, phonons or spin–orbit coupling", "program": "dft", "known_error": "We have no test on magnets, and in our tests on 54 other crystals with direct gaps over 1.2 eV, it missed the refractive index measured below the gap by 3% on average."}, "notes": ["In a magnet one shift for all transitions is crude, and those within an ion's own shell, which colour many such crystals, are missing. Local fields would lower the index and the absorption most for light polarised perpendicular to its layers. In our tests on four layered semiconductors, that index less the one within the layers was 0.2 to 0.6 too high, so a large birefringence may be half the real one, and a small one many times too small or of the wrong sign. r²SCAN+rVV10 misplaces the f levels of Gd, so the transitions from or to them are unreliable.", "The onsets share the error of HSE06's gap. In our tests on 150 semiconductors to which it gave 1 to 4 eV, HSE06 missed the measured gap by 0.3 eV on average, and was up to about 1 eV too narrow in ionic ones.", "The remaining notes are on the crystal's structure and ground state.", "The gap in r²SCAN+rVV10 is typically 20 to 30% too narrow, by our tests.", "r²SCAN+rVV10 can choose the wrong magnetic order, or give one to a crystal that really has none."], "caution": "The crystal's structure or ground state is in some doubt; see the notes after the results.", "values": {"refractive_index_at_long_wavelengths": 2.51, "electronic_permittivity": 6.3, "refractive_index_at_589_nm": 2.7, "refractive_index_at_589_nm_by_polarisation": {"at 40° from c": 2.59, "at 36° from b": 2.69, "at 12° from a": 2.8}, "birefringence_at_long_wavelengths": 0.183, "birefringence_at_589_nm": 0.214, "abbe_number": null, "onset_of_direct_absorption_at_1_per_μm_eV": 2.74, "onset_above_band_gap_eV": 0.55, "onset_of_direct_absorption_at_10_per_μm_eV": 3.28, "direct_absorption_at_589_nm_per_μm": 0, "efficiency_of_an_ideal_solar_cell_0.5_μm_thick_by_direct_absorption_percent": 10.7}, "structure": {"cell": {"a": 6.599, "b": 6.74, "c": 7.076, "alpha": 88.02, "beta": 87.64, "gamma": 85.19}, "sites": [["Gd", "2i", 0.2064, 0.2121, 0.0623], ["P", "2i", 0.2973, 0.7571, 0.7931], ["Se", "2i", 0.1042, 0.5097, 0.7484], ["Se", "2i", 0.3741, 0.7651, 0.0973], ["Se", "2i", 0.4343, 0.2563, 0.3922], ["S", "2i", 0.0962, 0.0038, 0.7451]], "relaxed_in": "r²SCAN+rVV10", "starting_structure": "a calculated one from the Open Quantum Materials Database"}, "ground_state": {"method": "r²SCAN+rVV10", "program": "dft", "energy_above_hull_meV_per_atom": 5, "magnetic_order": "antiferromagnetic", "kind_of_order_is_decided_in_this_method": false}, "notes_on_the_results": {"notes": ["Every transition is moved up by 0.56 eV, which makes the least direct gap 2.22 eV, as in HSE06. The band gap in HSE06 is 2.19 eV, and without phonons nothing is absorbed between the two.", "The transition across r²SCAN+rVV10's least direct gap is weak: its Kane energy 2|p|²/m is 0.06 eV, as a mean over polarisations. The first transition at that point whose mean Kane energy is 1 eV or more lies 2.20 eV higher.", "Direct absorption that is under 1 per μm, but can still matter in a thick piece, begins at the least direct gap of 2.22 eV.", "Some polarisation reaches 1 per μm at 2.27 eV, and at 2.83 eV all of them do, a spread of 0.56 eV. The first polarisation lies at 39° from c and the last at 42° from c, 79° apart. In between, the strongest absorption falls back to 1.2 per μm, at 2.49 eV.", "Up to 9 eV, the mean ε₂, smoothed by 0.1 eV, has peaks of 8.0 at 5.1 eV and 8.6 at 7.0 eV.", "The mean index rises by 0.1758 from 656 to 486 nm, for an Abbe number of 9.7, which doesn't count, since the crystal absorbs at or near those wavelengths.", "Sunlight (AM1.5G) offers 10.8 mA/cm² above the band gap of 2.19 eV, of which a film 500 nm thick on a mirror, with no reflection at its front, absorbs 6.2. With only the radiative loss of a perfect absorber with that gap, a film's efficiency would be 10.7%.", "The remaining notes are on the crystal's structure and ground state.", "The magnetic order is undecided, since the lowest states are too close to rank with confidence.", "The gap depends on the order: in r²SCAN+rVV10 and on the same k-points, another state, with a net moment of 7.0 μB per formula unit, has a gap that is 0.12 eV narrower."]}, "run_times": {"this_property": ["HSE06 single point with band energies (24 atoms, 12 k-points, bands at 11 k-points, spin-polarised): 3.1 min on 32 vCPUs (Intel Xeon).", "r²SCAN+rVV10 single point with independent-particle optics (24 atoms, 64 k-points, 315 bands, k·p interpolation between the k-points, spin-polarised): 3.4 min on 16 vCPUs (AMD EPYC).", "r²SCAN+rVV10 single point with independent-particle optics (24 atoms, 64 k-points, 1 k-point for the optics, 91 empty bands, spin-polarised): 6.8 min on 16 vCPUs (Intel Xeon).", "Together these used 4.4 vCPU-hours."]}}